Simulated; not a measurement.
{"formula": "Co5RhS8", "space_group": "F-43m", "property": "orbital make-up of the electronic states", "method": {"name": "r²SCAN, with Löwdin's projections of the states", "program": "our DFT code", "known_error": "In our tests on 61 crystals, our DFT code and VASP agreed within 0.05 eV on a centre and 1 point on a share nine times in ten, but another choice of orbitals often changes a share by 10 to 60% of itself, and typically moves a centre by 0.1 eV, or by 0.3 for an early metal's d and 0.7 for a metal's p."}, "notes": ["Our DFT code projects the states on free atoms' orbitals, made orthogonal by Löwdin's method, and our own script averages over energy, so counts and shares are approximate.", "A shell's centre is the mean energy of the middle 80% of its filled states, over all its element's atoms, and its marks are the means around their 10% and 90% points. Its count includes its share of the bonds, so a formally empty shell has one too.", "Energies are from the valence-band top, and states are counted down to −12 eV, or −17 for S 3p. A shell may have gaps between its marks, so its centre is a mean and needn't be a level. Weight in a distant band can pull a mark far out, and the centre too.", "The shares of the highest filled and the lowest empty state are means over any states that are degenerate with them. Those within 0.3 eV can differ, since a flatter band nearby can outweigh that state.", "The rest of the states lies in shells that aren't named, such as most elements' outer s, or in no orbital, as between the atoms. Most metals' empty p shells aren't projected on, so their neighbours' counts and shares take in part of that weight.", "The remaining notes are on the crystal's structure and ground state.", "r²SCAN's large moments can open a gap in a chalcogenide or pnictide of Fe, Co or Ni that is really a metal, as FeSe is, though a real gap may also be over twice as wide.", "r²SCAN can choose the wrong magnetic order, or give one to a crystal that really has none."], "structure": {"cell": {"a": 9.457}, "sites": [["Co", "4a", 0, 0, 0], ["Co", "16e", 0.625, 0.625, 0.625], ["Rh", "4c", 0.25, 0.25, 0.25], ["S", "16e", 0.3887, 0.3887, 0.3887], ["S", "16e", 0.864, 0.864, 0.864]], "relaxed_in": "r²SCAN", "starting_structure": "a calculated one from the Alexandria database"}, "values": {"filled_shells": {"Co 3d": {"electrons_per_atom": 7.6, "centre_eV": -2.14, "lower_mark_eV": -4.8, "upper_mark_eV": -0.8}, "Rh 4d": {"electrons_per_atom": 8.0, "centre_eV": -2.87, "lower_mark_eV": -5.8, "upper_mark_eV": -0.8}, "S 3p": {"electrons_per_atom": 4.5, "centre_eV": -4.41, "lower_mark_eV": -6.6, "upper_mark_eV": -1.4}}, "shares_within_0.3_eV_of_the_valence_band_top_percent": {"Co 3d": 45, "S 3p": 35, "Rh 4d": 14, "the rest": 6}, "shares_within_0.3_eV_of_the_conduction_band_bottom_percent": {"Co 3d": 40, "S 3p": 28, "Rh 4d": 23, "the rest": 9}, "shares_of_the_highest_filled_state_percent": {"S 3p": 46, "Co 3d": 36, "Rh 4d": 13, "the rest": 5}, "shares_of_the_lowest_empty_state_percent": {"Co 3d": 49, "Rh 4d": 22, "S 3p": 20, "the rest": 9}}, "ground_state": {"method": "r²SCAN", "program": "our DFT code", "energy_above_hull_meV_per_atom": 57, "magnetic_order": "ferrimagnetic"}, "run_times": {"this_property": ["Our DFT code, r²SCAN single point with density of states (14 atoms, 7×7×7 k-mesh, 10×10×10 k-mesh for the density of states, spin-polarised): 50 s on 16 vCPUs (AMD EPYC)."]}}